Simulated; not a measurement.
{"formula": "Fe4O(PO4)2", "space_group": "P2_1/c", "property": "surface energy and band edges", "of": {"face": "(1 0 0)", "termination": "Fe, with O at 0.39 Å, O at 0.55 Å, FeO2 at 0.80 Å, FeO2P at 1.20 Å, P at 1.59 Å, O at 1.81 Å and FeO at 2.68 Å beneath it as cut"}, "method": {"name": "r²SCAN+U (U = 2.5 eV on Fe) on a slab", "program": "dft", "known_error": "Magnets with a gap are untested, and on ten faces of other crystals ionisation energies were on average 0.8 eV too low in r²SCAN and 0.4 eV off in HSE06, and up to 1.7 and 1.1 too low. No slab in those tests had a U."}, "notes": ["The slab was started in the crystal's magnetic order, and no other was tried at the face.", "The band edges are the crystal's own, and leave out the face's states in the gap.", "The moments are sizes, for each element's outermost atoms, however deep those lie. Each is within a sphere whose radius is about 0.4 of its atom's shortest bond, so a change in that bond at the face changes the value by that alone.", "The cut breaks 15.2 Fe–O (2.07 to 2.20 Å) bonds per nm², for the two new faces together.", "The slab is bare and stoichiometric. A learned potential (PET-OMat) chose its cut and starting positions, from which r²SCAN+U relaxed it, with its middle held. A reconstruction may have been missed.", "The remaining notes are on the crystal's structure and ground state.", "In our tests on oxides, the gap in r²SCAN with a U missed measured ones by 0.5 eV on average, and was about as often too wide as too narrow.", "r²SCAN+U can choose the wrong magnetic order, or give one to a crystal that really has none."], "caution": "Some of these results are doubtful; see the notes after them.", "values": {"surface_energy_J_per_m2": 0.61, "ionisation_energy_eV": 4.85, "electron_affinity_eV": 2.31, "gap_at_face_eV": 2.05, "empty_surface_states_below_conduction_bottom_eV": 0.5, "tensile_surface_stress_averaged_over_directions_N_per_m": 0.3, "outer_atoms_move_out_from_slab_middle_A": {"Fe": -0.61}, "moment_within_spheres_of_topmost_atoms_μB": {"Fe": 3.25}, "their_moment_within_spheres_in_the_crystal_μB": {"Fe": 3.31}}, "structure": {"cell": {"a": 6.608, "b": 11.323, "c": 9.326, "beta": 104.19}, "sites": [["Fe", "4e", 0.0271, 0.1329, 0.3189], ["Fe", "4e", 0.2698, 0.119, 0.7505], ["Fe", "4e", 0.3218, 0.6037, 0.4665], ["Fe", "4e", 0.4511, 0.5935, 0.1195], ["P", "4e", 0.2033, 0.1721, 0.075], ["P", "4e", 0.2601, 0.6285, 0.8149], ["O", "4e", 0.0059, 0.1071, 0.0845], ["O", "4e", 0.0397, 0.6689, 0.742], ["O", "4e", 0.1684, 0.2013, 0.5146], ["O", "4e", 0.2564, 0.5581, 0.2383], ["O", "4e", 0.2702, 0.5064, 0.8959], ["O", "4e", 0.3236, 0.1949, 0.2398], ["O", "4e", 0.3355, 0.0969, 0.9928], ["O", "4e", 0.3655, 0.712, 0.9433], ["O", "4e", 0.3899, 0.6179, 0.6986]], "relaxed_in": "r²SCAN+U (U = 2.5 eV on Fe)", "starting_structure": "a measured one from the Crystallography Open Database", "slab": {"atoms": 180, "thickness_A": 19.2, "surface_cell": {"a": 9.33, "b": 11.32, "gamma": 90.0}}}, "ground_state": {"method": "r²SCAN+U", "program": "dft", "energy_above_hull_meV_per_atom": 5, "magnetic_order": "ferrimagnetic"}, "notes_on_the_results": {"notes": ["Those differ slightly, which adds to the error of any difference between the runs, and can by itself fail a check.", "A calculation of the band edges in HSE06 failed.", "In the slab's middle, the orbitals that have a U started from the crystal's own filling. Near its faces they went on from a thinner slab's, which had started from that too. The free atoms were slightly shaken. Some or all of the outer Fe ions ended in another filling than the crystal's. The outer ions' other fillings weren't searched, and one may lie lower.", "The remaining notes are on the crystal's structure and ground state.", "The lowest calculated mixture of competing phases rests on the fitted energy of Fe, with which that metal's compounds are usually off by 0.1 eV for each of its atoms, and seldom by over 0.3. Alloys and other metal-rich compounds of Fe are left out in r²SCAN+U, and one of them might lower the mixture."]}, "run_times": {"this_property": ["The learned potential PET-OMat, first guess at the structure, which DFT may not use (60 atoms): 10 s on 4 vCPUs (AMD EPYC).", "The learned potential PET-OMat, screening and relaxations of candidate slabs, 5 runs: from 15 s (at most 96 atoms) to 23 min (at most 200 atoms, 11 faces) on 16 vCPUs, summing to 32 min.", "r²SCAN+U relaxation in a fixed cell, 7 runs (spin-polarised): from 5.0 min (60 atoms, 24 k-points, 6 steps) to 35 min (120 atoms, 6 k-points, cell with vacuum, 8 steps) on 16 vCPUs (Intel Xeon), summing to 2.0 h.", "r²SCAN+U single point, 10 runs (spin-polarised): from 53 s (60 atoms, 24 k-points) to 16 min (180 atoms, 6 k-points, cell with vacuum) on 16 vCPUs (Intel Xeon), summing to 45 min.", "r²SCAN+U single point with band energies, 3 runs (spin-polarised): from 36 s (60 atoms, 12 k-points, bands at 1 k-point) to 26 min (180 atoms, 8 k-points, bands at 17 k-points, cell with vacuum) on 16 vCPUs (Intel Xeon), summing to 46 min.", "HSE06 single point (60 atoms, 12 k-points, spin-polarised): 2.5 min on 32 vCPUs (Intel Xeon).", "HSE06 single point, with its SCF unconverged, 4 runs (120 atoms, 4 k-points, spin-polarised, cell with vacuum): 75 to 82 min each on 32 vCPUs (Intel Xeon), summing to 5.2 h.", "r²SCAN+U relaxation in a fixed cell, with its SCF unconverged (60 atoms, 6 k-points, spin-polarised, cell with vacuum): 12 min on 16 vCPUs (Intel Xeon).", "r²SCAN+U relaxation in a fixed cell (60 atoms, 6 k-points, spin-polarised, cell with vacuum, 12 steps): 63 min on 32 vCPUs (Intel Xeon).", "Together these used 269 vCPU-hours.", "These runs were for 3 cuts of its faces together."]}}